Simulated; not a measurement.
{"step": "star-C4* → CCC* + C*", "abbreviations": {"star-C4": "three bare carbon atoms around a fourth, C4"}, "face": "RhAl(110)", "about": "Part of a survey of atoms and small clusters of C, B, Si and P, some with N or O, which a precursor or co-reactant might leave in the thermal atomic layer deposition of RhAl on itself. The slab was cut from the crystal at rev-vdW-DF2's lattice (a = 2.990 Å), and is 6.4 Å thick, with its lowest 50% of atoms held and Al and Rh outermost. In rev-vdW-DF2 it had the lowest surface energy of 8 endings of 5 low-index faces that aren't polar, each in its smallest cell, at chemical potentials midway between those of the film's equilibria with its two neighbouring solids. In rev-vdW-DF2's tests of this slab with Cl, CO and an adatom, a finer k-mesh than the energies' moved an energy of adsorption by up to 0.04 eV (2.3%), a wider cell (where the site was the same) by 0.009 eV (0.5%), and more held layers by 0.06 eV (3.7%), where the percentages are of those energies' mean size.", "method": "Plane-wave PAW DFT in our DFT code. rev-vdW-DF2 made the structures and vibrations, from starts that learned potentials proposed, and r²SCAN+rVV10, optB88-vdW and RPBE are single points on those structures. optB88-vdW is close kin to rev-vdW-DF2, so their agreement shows little, and RPBE has no dispersion, so it binds large fragments too weakly. A star marks what is adsorbed. Each fragment is alone in its cell on a clean face, where a film that grows is crowded and rough. Energies are electronic, with no zero-point energy unless they say so. The slab is Al32Rh32, with its lowest 32 atoms held, in a cell of 1.01 nm² by 22.5 Å, with a dipole correction. Its k-mesh is 2×2 shifted for structures and 3×3 for energies, which are extrapolated from a Gaussian smearing of 0.2 eV. Each energy had a search for lower electronic states. rev-vdW-DF2's also tested for a magnet, and the other methods have spin only where it found one. Wavenumbers are with the slab held still, so by the reduced mass the stretch of a bond to one of its atoms is too low, by up to about half where that atom is much the lighter. Reactants and products are each at their lowest found, and apart, from runs that aren't among those timed here. Atoms count as bonded within 1.22 times the sum of their covalent radii plus 0.1 Å, and hollows of different stacking aren't told apart.", "search": "The learned potential PET-MAD began 18 scans and 40 guesses with the bonds half made, and refined the lowest, which it also tried at 24 other places. Another learned potential climbed from 32 copies of the lowest tops. DFT tried 4 of the lowest paths, and a lower one may exist. Moves between sites and conformers are taken to be faster than the step. One calculator jumped between all these structures, which is the likely cause of any warning on its trajectory's energy.", "known_errors": ["Against 15 barriers of small molecules on Ru, Rh, Ir and NiAl, derived from measurements (three are those of functionals that match molecular beams, one of them RPBE), the mean absolute error was 0.41 eV (46% of the mean size) in rev-vdW-DF2, 0.50 (55%) in r²SCAN+rVV10, 0.35 (39%) in optB88-vdW and 0.16 (18%) in RPBE. On average rev-vdW-DF2 put the 7 from the gas 0.56 eV (77%) too low, the 5 splittings on the surface 0.29 eV (31%) too low and the 3 recombinations 0.28 eV (22%) too high. In rev-vdW-DF2, 29 differences between them of over 0.2 eV (0.87 on average) were 58% off, and 86% had the right sign. So rev-vdW-DF2 missed our pass mark (0.2 eV and 25%, with differences under 50% off and 85% right in sign). RPBE met it. Trends between faces are barely tested. No measured case had a halogen, a precursor or a large ligand, or was on Mo or a silicide.", "No measured case had B, Si, P, a bare cluster or a C–C scission, and the error in an energy of formation grows with each atom.", "A random 162 steps were searched again on PET-MAD alone, about three times as hard and from another seed. In rev-vdW-DF2 its top was over 0.1 eV lower (about 14% of a typical barrier) in 24, and that much higher in 11. Only 10 of the lower ones were converged saddles that lead to the products, and those were at most 0.5 eV lower.", "As a test of the program alone, VASP made r²SCAN+rVV10 single points on the same structures for 1099 steps of smaller fragments without spin. Its barriers differed from our DFT code's by a mean 0.004 eV (0.6% of their mean size), and by at most 0.03."], "outcome": "The top is a saddle that was converged on DFT's forces, with a negative curvature along its mode. DFT relaxations from its two sides gave the structures before and after it. Those could stop at 0.05 eV/Å, so either may be a shelf and no true minimum.", "top_above_the_reactants_eV": {"rev-vdW-DF2": 0.87, "r²SCAN+rVV10": 0.81, "optB88-vdW": 0.88, "RPBE": 0.84, "range": "0.07 eV, 8% of their mean size (0.07 eV without RPBE)"}, "reaction_energy_eV": {"rev-vdW-DF2": -0.57, "r²SCAN+rVV10": -0.71, "optB88-vdW": -0.65, "RPBE": -0.33, "range": "0.38 eV, 67% of their mean size (0.14 eV without RPBE)", "signs": "agree"}, "rates": {"about": "By transition-state theory, at kT/h over the highest in free energy of the top and the two sides, with no tunnelling, diffusion or count of equivalent paths. Where two fragments meet, a constant is per site, and is to be multiplied by both coverages. The adsorbate's atoms vibrate harmonically on a rigid slab, with imaginary modes and those under 50 cm⁻¹ raised to that, which understates the entropy of what is loosely bound.", "°C": [200, 300, 400], "forward": {"rev-vdW-DF2_zero_point_change_to_the_top_eV": -0.05, "rev-vdW-DF2_prefactor_over_the_top_at_300_°C_per_s": "1.5e+13", "log10_rate_constant_per_s": {"rev-vdW-DF2": [4.4, 6.0, 7.1], "r²SCAN+rVV10": [5.0, 6.5, 7.6], "optB88-vdW": [4.3, 5.9, 7.1], "RPBE": [4.7, 6.3, 7.3], "range": [0.7, 0.6, 0.5], "range_without_RPBE": [0.7, 0.6, 0.5]}}, "backward": {"rev-vdW-DF2_zero_point_change_to_the_top_eV": -0.05, "rev-vdW-DF2_prefactor_over_the_top_at_300_°C_per_s": "8.2e+12", "log10_rate_constant_per_s": {"rev-vdW-DF2": [-1.9, 0.7, 2.6], "r²SCAN+rVV10": [-2.8, 0.0, 1.9], "optB88-vdW": [-2.9, -0.1, 1.9], "RPBE": [0.9, 3.0, 4.5], "range": [3.8, 3.1, 2.6], "range_without_RPBE": [1.0, 0.8, 0.7]}}}, "in_rev-vdW-DF2": {"apart": {"star-C4*": "C to 1 Al and 2 Rh; C to 1 Al; C to 2 Al and 1 Rh (×2)", "C*": "C to 2 Al and 2 Rh", "CCC*": "C to 1 Al and 2 Rh (×2); C to 1 Rh"}, "along_the_path": {"before": {"eV_against_the_top_on_the_structures_mesh": -0.78, "parting_C2–C3_Å": 1.47, "bonded": "C to 2 Al and 1 Rh; C to 1 Al; C to 1 Al and 2 Rh; C to 1 Al and 1 Rh"}, "top": {"eV_against_the_top_on_the_structures_mesh": 0.0, "parting_C2–C3_Å": 2.17, "bonded": "C to 2 Al and 1 Rh; C to 1 Al; C to 1 Al and 2 Rh; C to 1 Al and 1 Rh"}, "after": {"eV_against_the_top_on_the_structures_mesh": -1.31, "parting_C2–C3_Å": 3.87, "bonded": "C to 1 Al and 2 Rh (×2); C to 1 Rh; C to 2 Al and 2 Rh"}}, "at_the_top": {"bonds_to_the_slab_Å": {"C1–Al(s)": [1.95, 2.29], "C1–Rh(s)": [2.08], "C2–Al(s)": [2.1], "C3–Rh(s)": [1.93, 1.96], "C3–Al(s)": [2.21], "C4–Rh(s)": [1.91], "C4–Al(s)": [2.22]}, "own_bonds_Å": {"C1–C2": 1.4, "C2–C4": 1.34}, "bader_charge_e": -2.1, "bader_charges_e": {"C1": -0.86, "C2": -0.28, "C3": -0.55, "C4": -0.41}, "work_function_eV": {"clean": 5.05, "with_it": 5.25}, "d_band_centre_of_the_bonded_atoms_when_clean_eV": -1.61, "largest_move_of_a_slab_atom_Å": 0.28, "wavenumbers_cm-1": "349i 206 299 329 397 416 468 492 506 541 1150 1334", "structure_Å": "C1 0.00 0.00 1.25; C2 0.94 0.90 1.76; C3 2.83 0.02 1.16; C4 0.85 2.21 1.46; Al(s) -0.22 -1.63 0.19; Al(s) 1.43 0.95 -0.28; Rh(s) -1.23 0.94 -0.14; Rh(s) 4.03 0.87 -0.08; Rh(s) 2.49 -1.47 -0.07; Rh(s) 0.56 3.39 -0.01"}}, "run_times": ["a search for a fragment's poses with the learned potential PET-MAD (68 atoms): 246 s on 16 vCPUs (AMD EPYC).", "a search for a step's saddles with the learned potential PET-MAD (68 atoms): 348 s on 16 vCPUs (AMD EPYC).", "rev-vdW-DF2 search for a saddle and its ends in our DFT code, with the learned potential PET-MAD choosing the steps, 2 runs (68 atoms): 230 to 542 s each on 16 vCPUs (AMD EPYC, Intel Xeon).", "rev-vdW-DF2 relaxation of a slab in our DFT code (64 atoms): 21 s on 16 vCPUs (AMD EPYC).", "rev-vdW-DF2 single point on a slab in our DFT code, with a search for lower electronic states, 3 runs (64 to 68 atoms): 12 to 152 s each on 16 vCPUs (AMD EPYC).", "r²SCAN+rVV10 single point on a slab in our DFT code, with a search for lower electronic states, 2 runs (64 to 68 atoms): 55 to 78 s each on 16 vCPUs (AMD EPYC).", "optB88-vdW single point on a slab in our DFT code, with a search for lower electronic states, 2 runs (64 to 68 atoms): 19 to 26 s each on 16 vCPUs (AMD EPYC).", "RPBE single point on a slab in our DFT code, with a search for lower electronic states, 2 runs (64 to 68 atoms): 16 to 29 s each on 16 vCPUs (AMD EPYC, Intel Xeon).", "searches for saddles and their ends with a learned potential, and not DFT (68 atoms): 18 s on one shared H100.", "rev-vdW-DF2 force constants of an adsorbate by finite differences in our DFT code (68 atoms): 258 s on 16 vCPUs (AMD EPYC)."]}